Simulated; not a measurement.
{"formula": "KBeCl3", "space_group": "C2/m", "property": "band gap", "method": {"name": "HSE06, without phonons or spin–orbit coupling, but for the values that name the coupling", "program": "dft"}, "notes": ["HSE06's band edges were sought on its k-mesh, at points where the ground state's bands lie at or near their edges, and where its own levels pointed to a narrower gap. So a place that symmetry doesn't fix is usually taken from those bands, and is only rough.", "Coordinates of k are in the reciprocal axes of the conventional cell."], "caution": "The crystal's structure or ground state is in some doubt; see the notes after the results.", "values": {"band_gap_eV": 7.24, "gap_type": "indirect", "valence_top_at": "near k = (0.08, 0.46, 0.45)", "conduction_bottom_at": "Γ", "least_direct_gap_eV": 7.33, "least_direct_gap_at": "Γ", "band_gap_with_spin_orbit_eV": 7.23}, "structure": {"cell": {"a": 10.739, "b": 8.68, "c": 5.028, "beta": 92.1}, "sites": [["K", "4i", 0.1809, 0, 0.7346], ["Be", "4g", 0, 0.3414, 0], ["Cl", "4i", 0.3988, 0, 0.2132], ["Cl", "8j", 0.1136, 0.2156, 0.23]], "relaxed_in": "r²SCAN+rVV10", "starting_structure": "a calculated one from the Alexandria database"}, "ground_state": {"method": "r²SCAN+rVV10", "program": "dft", "energy_above_hull_meV_per_atom": 0, "band_gap_eV": 6.51, "magnetic_order": "none"}, "notes_on_the_results": {"notes": ["The gap with spin–orbit coupling is HSE06's, less the 0.01 eV that the coupling takes from the gap in r²SCAN on this structure.", "The remaining notes are on the crystal's structure and ground state.", "Learned potentials relaxed some other structures of this formula and put them higher, and DFT didn't calculate them, so one may still be lower."], "on_the_method": {"known_error": "In our tests on 19 halides to which it gave over 6 eV, HSE06 was 2 eV narrower than the measured gap on average."}}, "run_times": {"this_property": ["HSE06 single point with band energies (10 atoms, 36 k-points, bands at 6 k-points): 15 s on 16 vCPUs (Intel Xeon).", "r²SCAN single point, 2 runs (10 atoms): 5 s (48 k-points) and 11 s (180 k-points) on 4 vCPUs (Intel Xeon).", "r²SCAN single point with band energies (10 atoms, 48 k-points, bands at 88 k-points): 8 s on 16 vCPUs (Intel Xeon).", "r²SCAN single point with band energies (10 atoms, 48 k-points, bands at 32 k-points): 10 s on 4 vCPUs (Intel Xeon).", "r²SCAN+SOC single point with band energies (10 atoms, 48 k-points, with a search for the band edges over many further k-points): 11 s on 16 vCPUs (Intel Xeon).", "Together these used 11 vCPU-minutes.", "Of these, the runs added for a study of the band edges with spin–orbit coupling (methods run: r²SCAN, r²SCAN+SOC) used 6.8 vCPU-minutes.", "A calculation may also rest on runs that weren't added for it."]}}